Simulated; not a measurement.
{"formula": "Ca2Ru7O18", "space_group": "P-1", "property": "electric field gradients and quadrupole couplings", "method": {"name": "r²SCAN", "program": "dft", "known_error": "In our tests on 74 crystals, none a known magnet or with a U, 83 quadrupole couplings lay typically 10% from the measured ones, but small ones can be far off, and in four salts with nearly degenerate d orbitals Fe's Mössbauer splittings were mostly 1.6 to 3 times too large."}, "notes": ["The gradients are for atoms at rest. Vzz is the tensor's principal value of largest size. A coupling is the size of eQVzz/h, for the isotope's tabulated quadrupole moment Q (Stone, IAEA, INDC(NDS)-0833, 2021). A site's number counts its element's sites in the structure's order.", "The gradients are those of the magnetic state, whose order, uneven filling of the orbitals or slight distortion can give a site a gradient or an asymmetry that the structure's symmetry forbids. Where it makes a site's atoms differ, the largest is given. An NQR line leaves out the hyperfine field of that order, which would split it.", "The remaining notes are on the crystal's structure and ground state.", "r²SCAN can choose the wrong magnetic order, or give one to a crystal that really has none."], "caution": "Some of these results are doubtful; see the notes after them.", "structure": {"cell": {"a": 6.553, "b": 6.988, "c": 7.615, "alpha": 92.17, "beta": 95.2, "gamma": 116.11}, "sites": [["Ca", "2i", 0.3226, 0.6753, 0.0679], ["Ru", "1a", 0, 0, 0], ["Ru", "2i", 0.1629, 0.3786, 0.6946], ["Ru", "2i", 0.2111, 0.8834, 0.689], ["Ru", "2i", 0.3837, 0.2826, 0.381], ["O", "2i", 0.0472, 0.2706, 0.9132], ["O", "2i", 0.0884, 0.1298, 0.2467], ["O", "2i", 0.0963, 0.7589, 0.4584], ["O", "2i", 0.1087, 0.6101, 0.7875], ["O", "2i", 0.2742, 0.1658, 0.6024], ["O", "2i", 0.2982, 0.0256, 0.9271], ["O", "2i", 0.319, 0.5164, 0.4814], ["O", "2i", 0.4841, 0.5402, 0.8131], ["O", "2i", 0.4889, 0.0822, 0.3194]], "relaxed_in": "r²SCAN", "starting_structure": "a guess, made by putting other elements into another crystal's structure, and relaxing or resizing it with learned potentials"}, "values": {"sites": {"Ca": {"Vzz_1e21_V_per_m2": -2.7, "asymmetry": 0.7, "isotope": "43Ca", "quadrupole_coupling_size_MHz": 2.66, "highest_NQR_line_MHz": 0.541}, "Ru1": {"Vzz_1e21_V_per_m2": 8.87, "asymmetry": 0.48, "isotope": "101Ru", "quadrupole_coupling_size_MHz": 98.6, "highest_NQR_line_MHz": 28.4}, "Ru2": {"Vzz_1e21_V_per_m2": 11.2, "asymmetry": 0.25, "isotope": "101Ru", "quadrupole_coupling_size_MHz": 124, "highest_NQR_line_MHz": 36.8}, "Ru3": {"Vzz_1e21_V_per_m2": -6.28, "asymmetry": 0.71, "isotope": "101Ru", "quadrupole_coupling_size_MHz": 69.8, "highest_NQR_line_MHz": 19.4}, "Ru4": {"Vzz_1e21_V_per_m2": -2.46, "asymmetry": 0.77, "isotope": "101Ru", "quadrupole_coupling_size_MHz": 27.4, "highest_NQR_line_MHz": 7.52}, "O1": {"Vzz_1e21_V_per_m2": 6.11, "asymmetry": 0.36, "Vzz_axis": "at 19° to its shortest bond (to Ru)", "isotope": "17O", "quadrupole_coupling_size_MHz": 3.78, "highest_NQR_line_MHz": 1.11}, "O2": {"Vzz_1e21_V_per_m2": -6.51, "asymmetry": 0.49, "Vzz_axis": "at 89° to its shortest bond (to Ru)", "isotope": "17O", "quadrupole_coupling_size_MHz": 4.03, "highest_NQR_line_MHz": 1.16}, "O3": {"Vzz_1e21_V_per_m2": 3.06, "asymmetry": 0.89, "Vzz_axis": "at 16° to its shortest bond (to Ru)", "isotope": "17O", "quadrupole_coupling_size_MHz": 1.89, "highest_NQR_line_MHz": 0.51}, "O4": {"Vzz_1e21_V_per_m2": 7.44, "asymmetry": 0.32, "Vzz_axis": "at 29° to its shortest bond (to Ru)", "isotope": "17O", "quadrupole_coupling_size_MHz": 4.6, "highest_NQR_line_MHz": 1.35}, "O5": {"Vzz_1e21_V_per_m2": -6.13, "asymmetry": 0.52, "Vzz_axis": "at 80° to its shortest bond (to Ru)", "isotope": "17O", "quadrupole_coupling_size_MHz": 3.8, "highest_NQR_line_MHz": 1.09}, "O6": {"Vzz_1e21_V_per_m2": 4.52, "asymmetry": 0.94, "Vzz_axis": "at 29° to its shortest bond (to Ru)", "isotope": "17O", "quadrupole_coupling_size_MHz": 2.8, "highest_NQR_line_MHz": 0.747}, "O7": {"Vzz_1e21_V_per_m2": -2.5, "asymmetry": 0.84, "Vzz_axis": "at 71° to its shortest bond (to Ru)", "isotope": "17O", "quadrupole_coupling_size_MHz": 1.54, "highest_NQR_line_MHz": 0.42}, "O8": {"Vzz_1e21_V_per_m2": -7.18, "asymmetry": 0.34, "Vzz_axis": "at 89° to its shortest bond (to Ru)", "isotope": "17O", "quadrupole_coupling_size_MHz": 4.44, "highest_NQR_line_MHz": 1.3}, "O9": {"Vzz_1e21_V_per_m2": 5.83, "asymmetry": 0.47, "Vzz_axis": "at 26° to its shortest bond (to Ru)", "isotope": "17O", "quadrupole_coupling_size_MHz": 3.61, "highest_NQR_line_MHz": 1.04}}}, "ground_state": {"method": "r²SCAN", "program": "dft", "energy_above_hull_meV_per_atom": 48, "magnetic_order": "antiferromagnetic"}, "notes_on_the_results": {"notes": ["By Löwdin's projections, O2's p orbital along the axis of Vzz holds 1.71 electrons, and the two across it 1.58 each on average; O4's p orbital along the axis of Vzz holds 1.49 electrons, and the two across it 1.68 each on average; O8's p orbital along the axis of Vzz holds 1.76 electrons, and the two across it 1.58 each on average. These counts move charge from anions to cations, so they compare only between sites with like neighbours, and to about 0.03 electron. In our tests an imbalance of under 0.2 electron followed the gradient poorly.", "Where the asymmetry is near 1, Vzz's sign and axis say little.", "The remaining notes are on the crystal's structure and ground state.", "Against the structure on which the magnetic orders were first compared, the lowest one's relaxation strains the crystal by up to 1.5% and shifts atoms by up to 0.12 Å.", "Without a U, the gap in r²SCAN of a compound with moments on an open d shell can be several times too narrow.", "The ground state leaves out spin–orbit coupling, which is strong on Ru, and can change or remove the moments, and with them the order and any gap."]}, "run_times": {"this_property": ["r²SCAN single point with electric field gradients (54 atoms, 192 k-points, spin-polarised): 20 min on 16 vCPUs (AMD EPYC).", "r²SCAN single point (54 atoms, 192 k-points, spin-polarised): 17 min on 16 vCPUs (AMD EPYC).", "Together these used 9.8 vCPU-hours."]}}